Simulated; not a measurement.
{"formula": "Zn3Al5", "space_group": "P-1", "property": "Bader charges", "method": {"name": "r²SCAN, with Bader's analysis of the density", "program": "our DFT code", "known_error": "In our tests on over 100 crystals, our DFT code's and VASP's mean charges of an element differed by 0.01 e in the median, and by about 0.3 e at most, in perchlorates, where our DFT code's match a calculation with all the electrons."}, "notes": ["Sites are numbered by element in the order of the structure's list, and are given only where an element's atoms differ by 0.05 e or more.", "A Bader charge is not an oxidation state: in a salt it's usually smaller, and in an alloy it also counts how the atoms share the space.", "Our own script averages the atoms' charges, and gives any maximum of the density on a bond between two like atoms of a non-metal or metalloid to those atoms.", "Electrons between the atoms, as in an electride, count as an atom's unless the density has a maximum there."], "caution": "The crystal's structure or ground state is in some doubt; see the notes after the results.", "structure": {"cell": {"a": 4.9, "b": 6.712, "c": 8.058, "alpha": 89.39, "beta": 100.19, "gamma": 100.44}, "sites": [["Zn", "2i", 0.1334, 0.0206, 0.3743], ["Zn", "2i", 0.2264, 0.4279, 0.4684], ["Zn", "2i", 0.3701, 0.6615, -0.0041], ["Al", "2i", 0.078, 0.3721, 0.7751], ["Al", "2i", 0.1722, 0.3201, 0.1447], ["Al", "2i", 0.2282, 0.0214, 0.9223], ["Al", "2i", 0.32, 0.7815, 0.658], ["Al", "2i", 0.5103, 0.2092, 0.6754]], "relaxed_in": "r²SCAN", "starting_structure": "a calculated one from the Alexandria database"}, "values": {"mean_charges_e": {"Zn": -0.74, "Al": 0.44}, "charges_of_unlike_sites_e": {"Zn1": -0.58, "Zn2": -0.7, "Zn3": -0.94, "Al1": 0.42, "Al2": 0.52, "Al3": 0.28, "Al4": 0.51, "Al5": 0.49}, "mean_basin_volumes_Å3": {"Zn": 18.2, "Al": 14.7}}, "ground_state": {"method": "r²SCAN", "program": "our DFT code", "energy_above_hull_meV_per_atom": 91, "magnetic_order": "none"}, "notes_on_the_results": {"notes": ["The remaining notes are on the crystal's structure and ground state.", "Another structure of this formula, one from Alexandria in space group P4/mmm, lies 72 meV per atom below the crystal."]}, "run_times": {"this_property": ["Our DFT code, r²SCAN single point with Bader charges (16 atoms, 360 k-points): 49 s on 16 vCPUs (Intel Xeon)."]}}